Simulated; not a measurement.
{"formula": "MnFe2Co3", "space_group": "P4/mmm", "property": "orbital make-up of the electronic states", "method": {"name": "r²SCAN, with Löwdin's projections of the states", "program": "our DFT code", "known_error": "In our tests on 61 crystals, our DFT code and VASP agreed within 0.05 eV on a centre and 1 point on a share nine times in ten, but another choice of orbitals often changes a share by 10 to 60% of itself, and typically moves a centre by 0.1 eV, or by 0.3 for an early metal's d and 0.7 for a metal's p."}, "notes": ["Our DFT code projects the states on free atoms' orbitals, made orthogonal by Löwdin's method, and our own script averages over energy, so counts and shares are approximate.", "A shell's centre is the mean energy of the middle 80% of its filled states, over all its element's atoms, and its marks are the means around their 10% and 90% points. Its count includes its share of the bonds, so a formally empty shell has one too.", "Energies are from the Fermi level, and states are counted down to −12 eV. A shell may have gaps between its marks, so its centre is a mean and needn't be a level. Weight in a distant band can pull a mark far out, and the centre too.", "Densities of states are of both spins, and are converged to about 5%, except beside narrow peaks and in dips. Those at the Fermi level are averaged over about 0.1 eV, so beside a steep edge they take in its tail.", "The rest of the states lies in shells that aren't named, such as most elements' outer s, or in no orbital, as between the atoms. Most metals' empty p shells aren't projected on, so their neighbours' counts and shares take in part of that weight.", "The remaining notes are on the crystal's structure and ground state.", "r²SCAN puts the magnetic metals Cr, Fe and Co too low in energy beside many of their compounds, so one that has been made can seem unstable, most of all where that element is among its competing phases.", "r²SCAN can give a metal moments that are too large, or that the real one lacks, and can choose the wrong order."], "structure": {"cell": {"a": 2.841, "c": 8.556}, "sites": [["Mn", "1a", 0, 0, 0], ["Fe", "2g", 0, 0, 0.3335], ["Co", "1d", 0.5, 0.5, 0.5], ["Co", "2h", 0.5, 0.5, 0.1752]], "relaxed_in": "r²SCAN", "starting_structure": "a calculated one from the Alexandria database"}, "values": {"filled_shells": {"Mn 3d": {"electrons_per_atom": 5.8, "centre_eV": -2.0, "lower_mark_eV": -4.1, "upper_mark_eV": -0.7}, "Fe 3d": {"electrons_per_atom": 6.7, "centre_eV": -3.07, "lower_mark_eV": -5.0, "upper_mark_eV": -1.3}, "Co 3d": {"electrons_per_atom": 7.8, "centre_eV": -2.27, "lower_mark_eV": -4.4, "upper_mark_eV": -0.8}}, "states_at_the_fermi_level_per_eV_per_atom": 0.15, "mean_states_per_eV_per_atom_in_ranges_from_the_fermi_level": {"−1.5 to 0 eV": 1.36, "−0.3 to 0 eV": 0.24, "0 to 0.3 eV": 0.14, "0 to 1.5 eV": 0.52}, "shares_at_the_fermi_level_percent": {"Co 3d": 30, "Mn 3d": 19, "Fe 3d": 11, "the rest": 39}, "states_at_the_fermi_level_per_eV_per_atom_of_its_element": {"Mn 3d": 0.17, "Fe 3d": 0.05, "Co 3d": 0.088}}, "ground_state": {"method": "r²SCAN", "program": "our DFT code", "energy_above_hull_meV_per_atom": 2, "magnetic_order": "ferromagnetic"}, "notes_on_the_results": {"notes": ["Within 1.5 eV of the Fermi level the density of states, per eV and atom and averaged over about 0.1 eV, is highest (2.18) at −1.25 eV. Within 1.5 eV of the Fermi level it is lowest (0.14) at +0.05 eV."]}, "run_times": {"this_property": ["Our DFT code, r²SCAN single point with density of states (6 atoms, 576 k-points, 4,232-point k-mesh for the density of states, spin-polarised): 24 s on 16 vCPUs (AMD EPYC)."]}}